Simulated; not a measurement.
{"formula": "Ca2TaNbN4", "space_group": "P2/m", "property": "Bader charges", "method": {"name": "r²SCAN, with Bader's analysis of the density", "program": "our DFT code", "known_error": "In our tests on over 100 crystals, our DFT code's and VASP's mean charges of an element differed by 0.01 e in the median, and by about 0.3 e at most, in perchlorates, where our DFT code's match a calculation with all the electrons."}, "notes": ["A Bader charge is not an oxidation state: in a salt it's usually smaller, and in an alloy it also counts how the atoms share the space.", "Our own script averages the atoms' charges, and gives any maximum of the density on a bond between two like atoms of a non-metal or metalloid to those atoms.", "Electrons between the atoms, as in an electride, count as an atom's unless the density has a maximum there.", "The values leave out spin–orbit coupling."], "values": {"mean_charges_e": {"Ca": 1.38, "Ta": 2.36, "Nb": 2.1, "N": -1.8}, "mean_basin_volumes_Å3": {"Ca": 11.1, "Ta": 10.7, "Nb": 11.1, "N": 13.1}}, "structure": {"cell": {"a": 5.494, "b": 3.167, "c": 5.84, "beta": 108.27}, "sites": [["Ca", "1a", 0, 0, 0], ["Ca", "1e", 0.5, 0.5, 0], ["Ta", "1f", 0, 0.5, 0.5], ["Nb", "1g", 0.5, 0, 0.5], ["N", "2m", 0.2332, 0, 0.7127], ["N", "2n", 0.2578, 0.5, 0.2859]], "relaxed_in": "r²SCAN", "starting_structure": "a calculated one from the Alexandria database"}, "ground_state": {"method": "r²SCAN", "program": "our DFT code", "energy_above_hull_meV_per_atom": 36, "magnetic_order": "none"}, "run_times": {"this_property": ["Our DFT code, r²SCAN single point with Bader charges (8 atoms, 896 k-points): 9 s on 16 vCPUs (AMD EPYC)."]}}